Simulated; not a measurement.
{"step": "SiH3CH3* → SiH2CH3* + H*", "covered_by": "CO*, 10 in the cell, or 8.6 a nm²", "face": "NiSi(111)", "about": "Part of a network of reactions for the thermal atomic layer deposition of NiSi on itself. The slab was cut from the crystal at rev-vdW-DF2's lattice (a = 5.156, b = 3.364, c = 5.600 Å), and is 8.2 Å thick, with its lowest 57% of atoms held and Ni and Si outermost. In rev-vdW-DF2 it had the lowest surface energy, by only 1 to 3%, of 39 endings of 9 low-index faces that aren't polar, each in its smallest cell, at chemical potentials midway between those of the film's equilibria with its two neighbouring solids. In rev-vdW-DF2's tests of this slab with Cl, CO and an adatom, a finer k-mesh than the energies' moved an energy of adsorption by up to 0.01 eV (0.8%), a wider cell (where the site was the same) by 0.009 eV (0.7%), and more held layers by 0.03 eV (2.3%), where the percentages are of those energies' mean size.", "method": "Plane-wave PAW DFT in our DFT code. rev-vdW-DF2 made the structures and vibrations, from starts that learned potentials proposed, and r²SCAN+rVV10, optB88-vdW and RPBE are single points on those structures. optB88-vdW is close kin to rev-vdW-DF2, so their agreement shows little. RPBE has no dispersion, so it binds large fragments too weakly, to the slab and to each other. A star marks what is adsorbed. Energies are electronic, with no zero-point energy unless they say so. PET-MAD ran with D3 dispersion. The slab is Ni42Si48, with its lowest 51 atoms held, in a cell of 1.16 nm² by 27.5 Å, with a dipole correction. Its k-mesh is 2×2 shifted for structures and 3×3 shifted for energies, which are extrapolated from a Gaussian smearing of 0.2 eV. Each energy had a search for lower electronic states. rev-vdW-DF2's also tested for a magnet, and the other methods have spin only where it found one. In a bond or a structure the slab's atoms are marked (s) and the layer's (l), and z is from the slab's highest atom under the layer alone. Atoms count as bonded within 1.22 times the sum of their covalent radii plus 0.1 Å, and hollows of different stacking aren't told apart. Wavenumbers are with the slab held still, so by the reduced mass the stretch of a bond to one of its atoms is too low, by up to about half where that atom is much the lighter. The layer is held still too, so the stretch of a heavy atom's bond to one of its light atoms can be several times too low. The layer's copies are spectators, and whatever the equation names is added to them. Every structure has that same count, which stay whole on the slab but are arranged anew, and its energy is taken against the layer alone, as its own search arranged it, which needn't be the lowest way. What is added can squeeze the spectators into the rest of a small cell, which can cost more than on a wide face at this coverage. Only a metal atom that is added, bare or in a complex, may bond to spectators, and not if one of its ligands is their like. Any other bond to one counts as another species, and so as another step. Whether such a layer would form, or last at a process's temperature, isn't tested here. Each reactant and product is at its lowest found, in a cell of its own with the whole layer. But SiH3CH3* was sought by landing the free molecule, so a lower form may lie behind a barrier. A path may pass through such a form, and the values still count from the given one.", "the_layer_alone_in_rev-vdW-DF2": {"copies_by_their_bonds": {"C to 1 Ni": 6, "C to 2 Si": 2, "C to 1 Ni and 3 Si; O to 1 Si": 2}, "it_rebuilds_the_face": "It moves atoms of the slab by up to about 0.8 Å."}, "search": "The learned potential PET-MAD began 18 scans and 40 guesses with the bonds half made, tried tops in 160 further arrangements of the spectators, and refined the lowest. DFT tried 2 of its lowest paths, and a lower one may exist. Moves between sites, of the spectators too, are taken to be faster than the step.", "known_errors": ["Against 15 barriers of small molecules on Ru, Rh, Ir and NiAl, derived from measurements (three are those of functionals that match molecular beams, one of them RPBE), the mean absolute error was 0.41 eV (46% of the mean size) in rev-vdW-DF2, 0.50 (55%) in r²SCAN+rVV10, 0.35 (39%) in optB88-vdW and 0.16 (18%) in RPBE. On average rev-vdW-DF2 put the 7 from the gas 0.56 eV (77%) too low, the 5 splittings on the surface 0.29 eV (31%) too low and the 3 recombinations 0.28 eV (22%) too high. In rev-vdW-DF2, 29 differences between them of over 0.2 eV (0.87 on average) were 58% off, and 86% had the right sign. So rev-vdW-DF2 missed our pass mark (0.2 eV and 25%, with differences under 50% off and 85% right in sign). RPBE met it. Trends between faces are barely tested. No measured case had a halogen, a precursor or a large ligand, or was on Mo or a silicide.", "That check is of clean faces. Among spectators only two values were checked, water's binding among O on Ru and CO's barrier to burning among O on Rh (with 0.44 of a layer, against the measured 0.5), and the mean absolute error was 0.18 eV (20% of the mean size) in rev-vdW-DF2, 0.33 (37%) in r²SCAN+rVV10, 0.18 (21%) in optB88-vdW and 0.27 (30%) in RPBE. These are too few for a pass.", "A lower arrangement may exist. A fragment that is no step's reactant has seldom had such a start.", "Of 161 random states and tops on covered faces, a search twice as long from another seed found one lower by over 0.1 eV for 29 (18%), by 1.12 eV at most, and only a higher one for 25. It found one for 1 of the 2 that had none.", "In 14 random cases with no spin in the narrower cells, VASP's r²SCAN+rVV10 gave the saddles' heights over their two ends within 0.008 eV of this program's on average (1.0% of their mean size), and 0.04 eV at worst."], "outcome": "The top is a saddle that was converged on DFT's forces, with a negative curvature along its mode. DFT relaxations from its two sides gave the structures before and after it. Those could stop at 0.05 eV/Å, so either may be a shelf and no true minimum.", "top_above_the_reactants_eV": {"covered": {"rev-vdW-DF2": 0.97, "r²SCAN+rVV10": 0.95, "optB88-vdW": 1.09, "RPBE": 1.49, "range": "0.54 eV, 48% of their mean size (0.14 eV without RPBE)"}, "clean": {"rev-vdW-DF2": 0.18, "r²SCAN+rVV10": 0.12, "optB88-vdW": 0.28, "RPBE": 0.33}}, "top_above_the_free_molecule_eV": {"covered": {"rev-vdW-DF2": 0.62, "r²SCAN+rVV10": 0.59, "optB88-vdW": 0.62, "RPBE": 1.8, "range": "1.21 eV, 133% of their mean size (0.03 eV without RPBE)", "signs": "agree"}, "clean": {"rev-vdW-DF2": -0.2, "r²SCAN+rVV10": -0.3, "optB88-vdW": -0.13, "RPBE": 0.48}}, "top_above_the_products_eV": {"covered": {"rev-vdW-DF2": 1.24, "r²SCAN+rVV10": 1.11, "optB88-vdW": 1.31, "RPBE": 1.51, "range": "0.40 eV, 31% of their mean size (0.20 eV without RPBE)"}, "clean": {"rev-vdW-DF2": 1.38, "r²SCAN+rVV10": 1.51, "optB88-vdW": 1.48, "RPBE": 1.48}}, "reaction_energy_eV": {"covered": {"rev-vdW-DF2": -0.27, "r²SCAN+rVV10": -0.16, "optB88-vdW": -0.22, "RPBE": -0.02, "range": "0.25 eV, 149% of their mean size (0.11 eV without RPBE)", "signs": "too near zero to tell"}, "clean": {"rev-vdW-DF2": -1.2, "r²SCAN+rVV10": -1.39, "optB88-vdW": -1.19, "RPBE": -1.16}}, "rise_of_the_top_from_the_clean_face_eV": {"rev-vdW-DF2": 0.82, "r²SCAN+rVV10": 0.89, "optB88-vdW": 0.75, "RPBE": 1.32, "range": "0.57 eV, 60% of their mean size (0.14 eV without RPBE)", "signs": "agree"}, "rates": {"about": "By transition-state theory, at kT/h over the highest in free energy of the top and the two sides, with no tunnelling, diffusion or count of equivalent paths. Where two fragments meet, a constant is per site, and is to be multiplied by both coverages. The adsorbate's atoms vibrate harmonically on a rigid slab, with imaginary modes and those under 50 cm⁻¹ raised to that, which understates the entropy of what is loosely bound. They leave out the layer's own vibrations and the entropy of its arrangements.", "°C": [200, 300, 400], "forward": {"rev-vdW-DF2_zero_point_change_to_the_top_eV": -0.07, "rev-vdW-DF2_prefactor_over_the_top_at_300_°C_per_s": "1.2e+11", "log10_rate_constant_per_s": {"rev-vdW-DF2": [1.5, 3.2, 4.3], "r²SCAN+rVV10": [1.6, 3.3, 4.4], "optB88-vdW": [0.2, 2.1, 3.4], "RPBE": [-4.1, -1.4, 0.4], "range": [5.7, 4.7, 4.0], "range_without_RPBE": [1.4, 1.2, 1.0]}}, "backward": {"rev-vdW-DF2_zero_point_change_to_the_top_eV": -0.08, "rev-vdW-DF2_prefactor_over_the_top_at_300_°C_per_s": "7.2e+12", "log10_rate_constant_per_s": {"rev-vdW-DF2": [0.5, 2.7, 4.3], "r²SCAN+rVV10": [1.8, 3.8, 5.2], "optB88-vdW": [-0.2, 2.1, 3.7], "RPBE": [-2.4, 0.3, 2.2], "range": [4.2, 3.5, 3.0], "range_without_RPBE": [2.0, 1.7, 1.5]}}, "from_the_gas": {"about": "Of an ideal gas that is trapped at every collision, and then either leaves or takes this step, on 15 sites a nm². It assumes a free way to where the path begins, which may be a ready hole in the layer, so the real chance may be orders of magnitude lower.", "collisions_per_site_and_s_at_10_Pa": [12000.0, 11000.0, 10000.0], "log10_chance_per_collision_if_the_way_in_is_free": {"rev-vdW-DF2": [-10.6, -9.4, -8.5], "r²SCAN+rVV10": [-10.3, -9.1, -8.2], "optB88-vdW": [-10.6, -9.4, -8.5], "RPBE": [-23.1, -19.7, -17.3], "range": [12.8, 10.6, 9.1], "range_without_RPBE": [0.3, 0.3, 0.3]}}}, "in_rev-vdW-DF2": {"apart": {"SiH3CH3*": "it lies clear of the slab", "SiH2CH3*": "Si to 1 Si", "H*": "H to 1 Si"}, "along_the_path": {"before": {"eV_against_the_top_on_the_structures_mesh": -0.96, "parting_Si5–H8_Å": 1.51, "bonded": "it lies clear of the slab"}, "top": {"eV_against_the_top_on_the_structures_mesh": 0.0, "parting_Si5–H8_Å": 1.91, "bonded": "Si to 1 Si; H to 1 Si"}, "after": {"eV_against_the_top_on_the_structures_mesh": -0.17, "parting_Si5–H8_Å": 2.55, "bonded": "Si to 1 Si; H to 1 Si"}}, "at_the_top": {"bonds_to_the_slab_Å": {"Si5–Si(s)": [2.64], "H8–Si(s)": [1.65]}, "own_bonds_Å": {"C1–H2": 1.1, "C1–H3": 1.1, "C1–H4": 1.1, "C1–Si5": 1.88, "Si5–H6": 1.5, "Si5–H7": 1.49, "Si5–H8": 1.91}, "bader_charge_e": -0.24, "bader_charges_e": {"C1": -0.72, "H2": 0.04, "H3": 0.03, "H4": 0.03, "Si5": 2.15, "H6": -0.62, "H7": -0.63, "H8": -0.53}, "work_function_eV": {"the_layer_alone": 5.61, "with_it": 5.3}, "wavenumbers_cm-1": "170i 98 121 137 166 208 310 502 627 654 676 726 828 842 919 1233 1246 1400 1408 2122 2182 2957 3032 3047", "to_the_nearest_spectators_Å": ["H2–O(l) 2.47", "H3–O(l) 2.61", "H6–O(l) 2.64"], "structure_Å": "C1 0.00 0.00 3.46; H2 0.65 0.78 3.04; H3 -0.97 0.46 3.67; H4 0.44 -0.34 4.41; Si5 -0.26 -1.49 2.34; H6 0.68 -2.59 2.75; H7 -1.64 -2.04 2.47; H8 -0.81 -0.31 0.96; Si(s) 0.44 -1.95 -0.16; Si(s) -1.36 0.28 -0.48; O(l) 0.86 2.23 1.05; O(l) -2.40 2.43 2.72; O(l) 2.72 -4.19 2.26"}}, "notes": ["In RPBE the reactant lies above the free molecule at this structure, so barriers and rates from that state mean little there."], "notes_on_the_results": {"doubts": ["SiH3CH3*, with the layer, moves an atom of the slab by about 0.9 Å, so it doesn't simply lie on the face as that was cut.", "SiH2CH3*, with the layer, moves an atom of the slab by about 0.87 Å, so it doesn't simply lie on the face as that was cut.", "H*, with the layer, moves an atom of the slab by about 0.84 Å, so it doesn't simply lie on the face as that was cut.", "The top, with the layer, moves an atom of the slab by about 0.76 Å, so it doesn't simply lie on the face as that was cut."]}, "run_times": ["a search for a fragment's layers with the learned potential PET-MAD (132 atoms): 4,384 s on 16 vCPUs (AMD EPYC).", "anneals by molecular dynamics, and relaxations with a learned potential, and not DFT (110 atoms): 133 s on one shared H100.", "relaxations with a learned potential, and not DFT (110 atoms): 2 s on one shared H100.", "rev-vdW-DF2 relaxation of a slab in our DFT code, 5 runs (110 atoms): 96 to 245 s each on 16 vCPUs (AMD EPYC, Intel Xeon).", "rev-vdW-DF2 single point on a slab in our DFT code, with a search for lower electronic states, 4 runs (110 to 118 atoms): 45 to 466 s each on 16 vCPUs (AMD EPYC, Intel Xeon).", "a search for a fragment's poses with the learned potential PET-MAD (98 atoms): 425 s on 16 vCPUs (AMD EPYC).", "a search for a step's saddles with the learned potential PET-MAD, 2 runs (98 to 118 atoms): 2,293 to 3,227 s each on 16 vCPUs (AMD EPYC).", "a search for a fragment's poses among spectators with the learned potential PET-MAD (118 atoms): 690 s on 16 vCPUs (Intel Xeon).", "rev-vdW-DF2 search for a saddle and its ends in our DFT code, with the learned potential PET-MAD choosing the steps (118 atoms): 606 s on 16 vCPUs (AMD EPYC).", "r²SCAN+rVV10 single point on a slab in our DFT code, with a search for lower electronic states, 2 runs (110 to 118 atoms): 196 to 558 s each on 16 vCPUs (AMD EPYC, Intel Xeon).", "optB88-vdW single point on a slab in our DFT code, with a search for lower electronic states, 2 runs (110 to 118 atoms): 102 to 143 s each on 16 vCPUs (AMD EPYC, Intel Xeon).", "RPBE single point on a slab in our DFT code, with a search for lower electronic states, 2 runs (110 to 118 atoms): 96 to 168 s each on 16 vCPUs (Intel Xeon).", "rev-vdW-DF2 force constants of an adsorbate by finite differences in our DFT code, 2 runs (118 atoms): 346 to 445 s each on 16 vCPUs (AMD EPYC)."]}